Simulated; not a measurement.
{"material": "amorphous Ge₀.₉Hf₀.₁O₁.₂₂N₀.₅₂ on 4H-SiC", "family": "amorphous insulators on GaN and silicon carbide", "design": {"channel": "4H-SiC", "host": "Ge", "guest": "Hf", "share": 0.1, "nitrogen": 0.3}, "what": "one periodic stack of amorphous Ge₀.₉Hf₀.₁O₁.₂₂N₀.₅₂ and 4H-SiC(0001), with two interfaces", "formula": "Hf4C120Ge36H24N24O56Si120", "method": "Quenched from the melt with the learned potential PET-MAD, and partly relaxed in r²SCAN with the channel's inner planes held. The barriers use this stack's line-up, HSE06 edges for the channel, and dielectric-dependent PBE0 edges for the vibrating glass. The channel is two mirrored halves, whose backs are capped with hydrogen and face each other across a gap.", "check_against_measurements": {"summary": "Barriers for holes were compared with 18 photoemission values from three groups, mostly of simple oxides on GaN. A change of insulator within one group's values was 0.63 eV off, against 1.03 eV for predicting no change, but among the metal oxides alone it was hardly better than predicting no change. Barriers for electrons failed the same check (1.6 eV off, no better than no change), and oxynitrides, the interface's own dipole and the other properties are unchecked.", "properties": {"barrier for holes": {"bar": "missed, with an error in a change of 0.63 eV, where 0.5 was allowed and predicting no change gives 1.03", "least_change_taken_as_resolved": "0.65 eV"}}, "failed": {"barrier for electrons": "an error in a change of 1.63 eV, against a bar of 0.50 and 1.60 for predicting no change"}}, "caveats": ["By our own rule, a cell is partly crystallised if its cations' strongest Bragg peak is over half a perfect crystal's. Glassy ones have 0.15 to 0.4 of it, and some lie between.", "The hybrid's gaps of these glasses can miss those of real films by about 2 eV either way. Silica's is 9.9 eV against a measured 8.9 (Afanas'ev and Stesmans, 2000), and MgO's barriers on GaN are 2.3 eV for holes and 0.1 for electrons, against a measured 1.2 and 2.8 (Supardan and colleagues, 2019)."], "caution": "Some of these results are doubtful; see the notes after them.", "quench_ps": 14.4, "partly_crystallised": false, "strongest_bragg_peak_of_the_cations": 0.202, "barriers_ev": {"electrons": -0.075, "holes": 1.582}, "r2scan_gap_at_one_k_point_ev": 2.342, "largest_force_left_ev_angstrom": 0.085, "structure_from_learned_potential": {"lattice_angstrom": [[9.228, 5.328, 0.0], [-9.228, 5.328, 0.0], [0.0, 0.0, 46.106]], "sites_fractional": [["Si", 0.9949, 0.4975, 0.5942], ["Si", 0.1718, 0.8377, 0.5962], ["Si", 0.0002, 0.0012, 0.5945], ["Si", 0.1697, 0.336, 0.5939], ["Si", 0.3304, 0.6665, 0.5944], ["Si", 0.3343, 0.1681, 0.5942], ["Si", 0.5012, 0.5017, 0.5925], ["Si", 0.6658, 0.8326, 0.5949], ["Si", 0.5048, 0.0044, 0.5959], ["Si", 0.6674, 0.3345, 0.5932], ["Si", 0.8291, 0.6643, 0.5948], ["Si", 0.8363, 0.1652, 0.594], ["C", 0.1636, 0.6671, 0.5816], ["C", 0.3366, 0.0018, 0.5811], ["C", 0.1678, 0.1681, 0.5807], ["C", 0.3341, 0.502, 0.5806], ["C", 0.4979, 0.8343, 0.5816], ["C", 0.5, 0.3333, 0.58], ["C", 0.6672, 0.6673, 0.5799], ["C", 0.834, 0.9991, 0.5802], ["C", 0.67, 0.1679, 0.5813], ["C", 0.8323, 0.5008, 0.58], ["C", 0.0005, 0.8326, 0.583], ["C", 0.0012, 0.3339, 0.5806], ["Si", 0.1661, 0.6672, 0.5403], ["Si", 0.334, 1.0, 0.5401], ["Si", 0.1667, 0.1669, 0.5398], ["Si", 0.3333, 0.5004, 0.5396], ["Si", 0.4994, 0.8337, 0.5404], ["Si", 0.4998, 0.333, 0.5394], ["Si", 0.6671, 0.6671, 0.5396], ["Si", 0.8335, 0.9998, 0.5398], ["Si", 0.6671, 0.1664, 0.54], ["Si", 0.8331, 0.5003, 0.5395], ["Si", 1.0, 0.833, 0.5407], ["Si", 0.0, 0.3332, 0.5398], ["C", 0.1667, 0.5, 0.5262], ["C", 0.3333, 0.8333, 0.5262], ["C", 0.1667, 1.0, 0.5262], ["C", 0.3333, 0.3333, 0.5262], ["C", 0.5, 0.6667, 0.5262], ["C", 0.5, 0.1667, 0.5262], ["C", 0.6667, 0.5, 0.5262], ["C", 0.8333, 0.8333, 0.5262], ["C", 0.6667, 1.0, 0.5262], ["C", 0.8333, 0.3333, 0.5262], ["C", 0.0, 0.6667, 0.5262], ["C", 0.0, 0.1667, 0.5262], ["Si", 0.1667, 0.5, 0.4852], ["Si", 0.3333, 0.8333, 0.4852], ["Si", 0.1667, 1.0, 0.4852], ["Si", 0.3333, 0.3333, 0.4852], ["Si", 0.5, 0.6667, 0.4852], ["Si", 0.5, 0.1667, 0.4852], ["Si", 0.6667, 0.5, 0.4852], ["Si", 0.8333, 0.8333, 0.4852], ["Si", 0.6667, 1.0, 0.4852], ["Si", 0.8333, 0.3333, 0.4852], ["Si", 0.0, 0.6667, 0.4852], ["Si", 0.0, 0.1667, 0.4852], ["C", 0.1667, 0.6667, 0.4715], ["C", 0.3333, 0.0, 0.4715], ["C", 0.1667, 0.1667, 0.4715], ["C", 0.3333, 0.5, 0.4715], ["C", 0.5, 0.8333, 0.4715], ["C", 0.5, 0.3333, 0.4715], ["C", 0.6667, 0.6667, 0.4715], ["C", 0.8333, 0.0, 0.4715], ["C", 0.6667, 0.1667, 0.4715], ["C", 0.8333, 0.5, 0.4715], ["C", 0.0, 0.8333, 0.4715], ["C", 0.0, 0.3333, 0.4715], ["Si", 0.1667, 0.6667, 0.4305], ["Si", 0.3333, 0.0, 0.4305], ["Si", 0.1667, 0.1667, 0.4305], ["Si", 0.3333, 0.5, 0.4305], ["Si", 0.5, 0.8333, 0.4305], ["Si", 0.5, 0.3333, 0.4305], ["Si", 0.6667, 0.6667, 0.4305], ["Si", 0.8333, 0.0, 0.4305], ["Si", 0.6667, 0.1667, 0.4305], ["Si", 0.8333, 0.5, 0.4305], ["Si", 0.0, 0.8333, 0.4305], ["Si", 0.0, 0.3333, 0.4305], ["C", 1.0, 0.5, 0.417], ["C", 0.1667, 0.8333, 0.417], ["C", 0.0, 0.0, 0.417], ["C", 0.1667, 0.3333, 0.417], ["C", 0.3333, 0.6667, 0.417], ["C", 0.3333, 0.1667, 0.417], ["C", 0.5, 0.5, 0.417], ["C", 0.6667, 0.8333, 0.417], ["C", 0.5, 1.0, 0.417], ["C", 0.6667, 0.3333, 0.417], ["C", 0.8333, 0.6667, 0.417], ["C", 0.8333, 0.1667, 0.417], ["Si", 1.0, 0.5, 0.3759], ["Si", 0.1667, 0.8333, 0.3759], ["Si", 0.0, 0.0, 0.3759], ["Si", 0.1667, 0.3333, 0.3759], ["Si", 0.3333, 0.6667, 0.3759], ["Si", 0.3333, 0.1667, 0.3759], ["Si", 0.5, 0.5, 0.3759], ["Si", 0.6667, 0.8333, 0.3759], ["Si", 0.5, 1.0, 0.3759], ["Si", 0.6667, 0.3333, 0.3759], ["Si", 0.8333, 0.6667, 0.3759], ["Si", 0.8333, 0.1667, 0.3759], ["C", 0.1667, 0.6667, 0.3623], ["C", 0.3333, 0.0, 0.3623], ["C", 0.1667, 0.1667, 0.3623], ["C", 0.3333, 0.5, 0.3623], ["C", 0.5, 0.8333, 0.3623], ["C", 0.5, 0.3333, 0.3623], ["C", 0.6667, 0.6667, 0.3623], ["C", 0.8333, 0.0, 0.3623], ["C", 0.6667, 0.1667, 0.3623], ["C", 0.8333, 0.5, 0.3623], ["C", 0.0, 0.8333, 0.3623], ["C", 0.0, 0.3333, 0.3623], ["H", 0.1667, 0.6667, 0.339], ["H", 0.3333, 0.0, 0.339], ["H", 0.1667, 0.1667, 0.339], ["H", 0.3333, 0.5, 0.339], ["H", 0.5, 0.8333, 0.339], ["H", 0.5, 0.3333, 0.339], ["H", 0.6667, 0.6667, 0.339], ["H", 0.8333, 0.0, 0.339], ["H", 0.6667, 0.1667, 0.339], ["H", 0.8333, 0.5, 0.339], ["H", 0.0, 0.8333, 0.339], ["H", 0.0, 0.3333, 0.339], ["Si", 0.0069, 0.5089, 0.9982], ["Si", 0.1688, 0.8363, 0.0012], ["Si", 0.9994, 0.0051, 0.9991], ["Si", 0.1696, 0.3382, 0.9988], ["Si", 0.336, 0.6723, 0.9993], ["Si", 0.3381, 0.168, 0.9984], ["Si", 0.4978, 0.4987, 0.9994], ["Si", 0.6689, 0.8395, 0.0017], ["Si", 0.5023, 0.0031, 0.0012], ["Si", 0.6698, 0.3375, 0.0013], ["Si", 0.8332, 0.6719, 0.9987], ["Si", 0.8338, 0.1723, 0.0024], ["C", 0.1706, 0.6705, 0.0138], ["C", 0.3353, 0.0021, 0.0142], ["C", 0.1698, 0.1695, 0.0123], ["C", 0.334, 0.5046, 0.0131], ["C", 0.501, 0.8359, 0.0137], ["C", 0.5012, 0.3351, 0.0138], ["C", 0.6661, 0.6688, 0.013], ["C", 0.8347, 0.0039, 0.0148], ["C", 0.6668, 0.1695, 0.015], ["C", 0.838, 0.5066, 0.0122], ["C", 0.0002, 0.8374, 0.0128], ["C", 0.0035, 0.3402, 0.0135], ["Si", 0.1673, 0.6667, 0.0546], ["Si", 0.3336, 0.0007, 0.0548], ["Si", 0.1674, 0.1671, 0.0538], ["Si", 0.333, 0.5005, 0.0542], ["Si", 0.4996, 0.8334, 0.0549], ["Si", 0.4996, 0.3333, 0.0545], ["Si", 0.6666, 0.6666, 0.0543], ["Si", 0.834, 0.0006, 0.0552], ["Si", 0.6664, 0.167, 0.0553], ["Si", 0.8346, 0.5015, 0.054], ["Si", 0.9998, 0.8343, 0.0542], ["Si", 0.0012, 0.3352, 0.0544], ["C", 0.1667, 0.5, 0.0681], ["C", 0.3333, 0.8333, 0.0681], ["C", 0.1667, 1.0, 0.0681], ["C", 0.3333, 0.3333, 0.0681], ["C", 0.5, 0.6667, 0.0681], ["C", 0.5, 0.1667, 0.0681], ["C", 0.6667, 0.5, 0.0681], ["C", 0.8333, 0.8333, 0.0681], ["C", 0.6667, 1.0, 0.0681], ["C", 0.8333, 0.3333, 0.0681], ["C", 0.0, 0.6667, 0.0681], ["C", 0.0, 0.1667, 0.0681], ["Si", 0.1667, 0.5, 0.1092], ["Si", 0.3333, 0.8333, 0.1092], ["Si", 0.1667, 1.0, 0.1092], ["Si", 0.3333, 0.3333, 0.1092], ["Si", 0.5, 0.6667, 0.1092], ["Si", 0.5, 0.1667, 0.1092], ["Si", 0.6667, 0.5, 0.1092], ["Si", 0.8333, 0.8333, 0.1092], ["Si", 0.6667, 1.0, 0.1092], ["Si", 0.8333, 0.3333, 0.1092], ["Si", 0.0, 0.6667, 0.1092], ["Si", 0.0, 0.1667, 0.1092], ["C", 0.1667, 0.6667, 0.1229], ["C", 0.3333, 0.0, 0.1229], ["C", 0.1667, 0.1667, 0.1229], ["C", 0.3333, 0.5, 0.1229], ["C", 0.5, 0.8333, 0.1229], ["C", 0.5, 0.3333, 0.1229], ["C", 0.6667, 0.6667, 0.1229], ["C", 0.8333, 0.0, 0.1229], ["C", 0.6667, 0.1667, 0.1229], ["C", 0.8333, 0.5, 0.1229], ["C", 0.0, 0.8333, 0.1229], ["C", 0.0, 0.3333, 0.1229], ["Si", 0.1667, 0.6667, 0.1638], ["Si", 0.3333, 0.0, 0.1638], ["Si", 0.1667, 0.1667, 0.1638], ["Si", 0.3333, 0.5, 0.1638], ["Si", 0.5, 0.8333, 0.1638], ["Si", 0.5, 0.3333, 0.1638], ["Si", 0.6667, 0.6667, 0.1638], ["Si", 0.8333, 0.0, 0.1638], ["Si", 0.6667, 0.1667, 0.1638], ["Si", 0.8333, 0.5, 0.1638], ["Si", 0.0, 0.8333, 0.1638], ["Si", 0.0, 0.3333, 0.1638], ["C", 1.0, 0.5, 0.1774], ["C", 0.1667, 0.8333, 0.1774], ["C", 0.0, 0.0, 0.1774], ["C", 0.1667, 0.3333, 0.1774], ["C", 0.3333, 0.6667, 0.1774], ["C", 0.3333, 0.1667, 0.1774], ["C", 0.5, 0.5, 0.1774], ["C", 0.6667, 0.8333, 0.1774], ["C", 0.5, 1.0, 0.1774], ["C", 0.6667, 0.3333, 0.1774], ["C", 0.8333, 0.6667, 0.1774], ["C", 0.8333, 0.1667, 0.1774], ["Si", 1.0, 0.5, 0.2184], ["Si", 0.1667, 0.8333, 0.2184], ["Si", 0.0, 0.0, 0.2184], ["Si", 0.1667, 0.3333, 0.2184], ["Si", 0.3333, 0.6667, 0.2184], ["Si", 0.3333, 0.1667, 0.2184], ["Si", 0.5, 0.5, 0.2184], ["Si", 0.6667, 0.8333, 0.2184], ["Si", 0.5, 1.0, 0.2184], ["Si", 0.6667, 0.3333, 0.2184], ["Si", 0.8333, 0.6667, 0.2184], ["Si", 0.8333, 0.1667, 0.2184], ["C", 0.1667, 0.6667, 0.2321], ["C", 0.3333, 0.0, 0.2321], ["C", 0.1667, 0.1667, 0.2321], ["C", 0.3333, 0.5, 0.2321], ["C", 0.5, 0.8333, 0.2321], ["C", 0.5, 0.3333, 0.2321], ["C", 0.6667, 0.6667, 0.2321], ["C", 0.8333, 0.0, 0.2321], ["C", 0.6667, 0.1667, 0.2321], ["C", 0.8333, 0.5, 0.2321], ["C", 0.0, 0.8333, 0.2321], ["C", 0.0, 0.3333, 0.2321], ["H", 0.1667, 0.6667, 0.2553], ["H", 0.3333, 0.0, 0.2553], ["H", 0.1667, 0.1667, 0.2553], ["H", 0.3333, 0.5, 0.2553], ["H", 0.5, 0.8333, 0.2553], ["H", 0.5, 0.3333, 0.2553], ["H", 0.6667, 0.6667, 0.2553], ["H", 0.8333, 0.0, 0.2553], ["H", 0.6667, 0.1667, 0.2553], ["H", 0.8333, 0.5, 0.2553], ["H", 0.0, 0.8333, 0.2553], ["H", 0.0, 0.3333, 0.2553], ["O", 0.4205, 0.2163, 0.7907], ["O", 0.5693, 0.416, 0.678], ["O", 0.0803, 0.6188, 0.7356], ["Ge", 0.1237, 0.2424, 0.7101], ["Ge", 0.4701, 0.1302, 0.8827], ["Ge", 0.2731, 0.0509, 0.7816], ["N", 0.8679, 0.3997, 0.8302], ["N", 0.0351, 0.3254, 0.7314], ["Ge", 0.7001, 0.6785, 0.7214], ["O", 0.9815, 0.4927, 0.6294], ["N", 0.9497, 0.6851, 0.8058], ["O", 0.8441, 0.8972, 0.8225], ["Ge", 0.2243, 0.9952, 0.7147], ["Ge", 0.0835, 0.8685, 0.819], ["N", 0.9957, 0.8908, 0.9136], ["N", 0.3408, 0.6845, 0.9598], ["O", 0.8564, 0.3083, 0.771], ["Ge", 0.7943, 0.2315, 0.8112], ["O", 0.7408, 0.1235, 0.872], ["N", 0.351, 0.1524, 0.9613], ["O", 0.9268, 0.1931, 0.9155], ["O", 0.7903, 0.8799, 0.8868], ["O", 0.5062, 0.4981, 0.6281], ["N", 0.6008, 0.1933, 0.9134], ["Ge", 0.2454, 0.5027, 0.6533], ["O", 0.7695, 0.5865, 0.8564], ["O", 0.6239, 0.6536, 0.807], ["Ge", 0.6525, 0.4889, 0.6445], ["Ge", 0.6625, 0.9354, 0.8779], ["Ge", 0.9748, 0.6614, 0.7117], ["O", 0.6683, 0.3459, 0.629], ["O", 0.013, 0.0185, 0.6301], ["O", 0.4356, 0.8045, 0.7994], ["Hf", 0.3431, 0.4803, 0.9339], ["N", 0.164, 0.3367, 0.9614], ["O", 0.8371, 0.1762, 0.9672], ["Ge", 0.8688, 0.1764, 0.747], ["Ge", 0.9246, 0.4195, 0.6643], ["Ge", 0.0771, 0.4901, 0.8802], ["N", 0.2691, 0.9044, 0.8059], ["O", 0.6691, 0.3271, 0.9661], ["O", 0.8088, 0.6425, 0.6306], ["Ge", 0.4859, 0.3077, 0.8241], ["Hf", 0.1901, 0.9783, 0.9336], ["Ge", 0.2223, 0.2958, 0.867], ["N", 0.2112, 0.8075, 0.9136], ["N", 0.8817, 0.4173, 0.8912], ["N", 0.2778, 0.9571, 0.7489], ["O", 0.4258, 0.6099, 0.6735], ["O", 0.7296, 0.8377, 0.7356], ["N", 0.13, 0.642, 0.855], ["O", 0.6074, 0.1119, 0.813], ["O", 0.0715, 0.8398, 0.7003], ["Ge", 0.6106, 0.7885, 0.664], ["Hf", 0.8141, 0.8201, 0.9355], ["O", 0.6468, 0.433, 0.8062], ["O", 0.3129, 0.1013, 0.9012], ["Ge", 0.7635, 0.418, 0.8608], ["N", 0.6766, 0.8457, 0.6302], ["N", 0.3898, 0.9588, 0.8629], ["O", 0.1382, 0.3961, 0.8592], ["O", 0.6949, 0.9407, 0.7844], ["Hf", 0.284, 0.7769, 0.7702], ["Ge", 0.1723, 0.6683, 0.9405], ["N", 0.8473, 0.166, 0.6317], ["Ge", 0.5162, 0.8085, 0.9411], ["Ge", 0.0395, 0.4615, 0.7577], ["Ge", 0.0289, 0.5712, 0.8198], ["Ge", 0.6162, 0.8975, 0.7491], ["O", 0.3361, 0.163, 0.6299], ["O", 0.5209, 0.5345, 0.7276], ["O", 0.9268, 0.1807, 0.8139], ["O", 0.6328, 0.9468, 0.6815], ["O", 0.1029, 0.4706, 0.6772], ["Ge", 0.6485, 0.8237, 0.815], ["Ge", 0.2022, 0.8189, 0.874], ["O", 0.027, 0.5341, 0.9627], ["O", 0.5421, 0.6745, 0.9232], ["O", 0.5848, 0.9335, 0.9127], ["O", 0.5128, 0.0073, 0.9651], ["O", 0.696, 0.7038, 0.6832], ["Ge", 0.9852, 0.946, 0.8779], ["N", 0.9836, 0.0097, 0.9612], ["N", 0.1362, 0.5644, 0.7886], ["O", 0.1685, 0.8276, 0.9658], ["O", 0.3126, 0.6526, 0.6298], ["O", 0.0638, 0.1272, 0.8685], ["O", 0.7715, 0.2575, 0.6768], ["O", 0.9458, 0.0771, 0.7599], ["O", 0.187, 0.1346, 0.7254], ["Ge", 0.759, 0.6119, 0.8181], ["O", 0.478, 0.484, 0.9648], ["O", 0.826, 0.6879, 0.9632], ["N", 0.1689, 0.3355, 0.6317], ["O", 0.3146, 0.3616, 0.8999], ["O", 0.8289, 0.6376, 0.7334], ["Ge", 0.01, 0.1669, 0.6458], ["O", 0.8917, 0.5458, 0.6825], ["Ge", 0.5247, 0.1761, 0.949], ["Ge", 0.4591, 0.4789, 0.6924], ["Ge", 0.7872, 0.2299, 0.9044], ["O", 0.4353, 0.79, 0.7419], ["O", 0.6696, 0.8557, 0.9654], ["Ge", 0.6842, 0.0903, 0.6553], ["O", 0.1806, 0.5359, 0.9138], ["O", 0.9933, 0.1412, 0.6836], ["O", 0.1969, 0.86, 0.6318], ["O", 0.6921, 0.0758, 0.7351], ["O", 0.3446, 0.0476, 0.6848], ["O", 0.3371, 0.3209, 0.8376], ["N", 0.5672, 0.2818, 0.8577], ["Ge", 0.9916, 0.1846, 0.9501], ["Ge", 0.9469, 0.0423, 0.7975], ["N", 0.5637, 0.8526, 0.8457], ["Ge", 0.457, 0.9349, 0.8274], ["Ge", 0.345, 0.0193, 0.6474], ["N", 0.5129, 0.0284, 0.634], ["N", 0.078, 0.874, 0.8577], ["O", 0.2743, 0.3593, 0.6887], ["N", 0.1061, 0.0256, 0.7988]]}, "structure_after_r2scan": {"lattice_angstrom": [[9.228, 5.328, 0.0], [-9.228, 5.328, 0.0], [0.0, 0.0, 46.106]], "sites_fractional": [["Si", 0.9958, 0.497, 0.5935], ["Si", 0.17, 0.8356, 0.5954], ["Si", 0.0004, 0.9989, 0.5937], ["Si", 0.1694, 0.3329, 0.5935], ["Si", 0.3285, 0.6643, 0.5944], ["Si", 0.3336, 0.1658, 0.5945], ["Si", 0.5047, 0.5025, 0.5939], ["Si", 0.6655, 0.835, 0.5952], ["Si", 0.501, 0.0016, 0.5954], ["Si", 0.669, 0.3355, 0.594], ["Si", 0.8313, 0.6643, 0.5949], ["Si", 0.8376, 0.1684, 0.5936], ["C", 0.1639, 0.6662, 0.5812], ["C", 0.3352, 0.0007, 0.5807], ["C", 0.1678, 0.166, 0.5804], ["C", 0.3357, 0.5009, 0.5813], ["C", 0.4969, 0.8323, 0.5816], ["C", 0.5005, 0.3331, 0.5811], ["C", 0.6684, 0.6698, 0.5807], ["C", 0.8333, 0.9998, 0.5806], ["C", 0.6691, 0.1676, 0.5816], ["C", 0.8326, 0.5003, 0.5799], ["C", 0.0004, 0.8316, 0.5821], ["C", 0.0025, 0.3339, 0.58], ["Si", 0.1661, 0.6669, 0.54], ["Si", 0.3338, 0.9999, 0.5399], ["Si", 0.167, 0.1666, 0.5397], ["Si", 0.3339, 0.5002, 0.5399], ["Si", 0.4989, 0.833, 0.5403], ["Si", 0.5, 0.3331, 0.5399], ["Si", 0.6671, 0.6676, 0.5399], ["Si", 0.833, 0.9997, 0.5398], ["Si", 0.667, 0.1668, 0.54], ["Si", 0.8331, 0.5002, 0.5395], ["Si", 0.9998, 0.8325, 0.5403], ["Si", 0.0002, 0.3331, 0.5394], ["C", 0.1667, 0.5, 0.5262], ["C", 0.3333, 0.8333, 0.5262], ["C", 0.1667, 1.0, 0.5262], ["C", 0.3333, 0.3333, 0.5262], ["C", 0.5, 0.6667, 0.5262], ["C", 0.5, 0.1667, 0.5262], ["C", 0.6667, 0.5, 0.5262], ["C", 0.8333, 0.8333, 0.5262], ["C", 0.6667, 1.0, 0.5262], ["C", 0.8333, 0.3333, 0.5262], ["C", 0.0, 0.6667, 0.5262], ["C", 0.0, 0.1667, 0.5262], ["Si", 0.1667, 0.5, 0.4852], ["Si", 0.3333, 0.8333, 0.4852], ["Si", 0.1667, 1.0, 0.4852], ["Si", 0.3333, 0.3333, 0.4852], ["Si", 0.5, 0.6667, 0.4852], ["Si", 0.5, 0.1667, 0.4852], ["Si", 0.6667, 0.5, 0.4852], ["Si", 0.8333, 0.8333, 0.4852], ["Si", 0.6667, 1.0, 0.4852], ["Si", 0.8333, 0.3333, 0.4852], ["Si", 0.0, 0.6667, 0.4852], ["Si", 0.0, 0.1667, 0.4852], ["C", 0.1667, 0.6667, 0.4715], ["C", 0.3333, 0.0, 0.4715], ["C", 0.1667, 0.1667, 0.4715], ["C", 0.3333, 0.5, 0.4715], ["C", 0.5, 0.8333, 0.4715], ["C", 0.5, 0.3333, 0.4715], ["C", 0.6667, 0.6667, 0.4715], ["C", 0.8333, 0.0, 0.4715], ["C", 0.6667, 0.1667, 0.4715], ["C", 0.8333, 0.5, 0.4715], ["C", 0.0, 0.8333, 0.4715], ["C", 0.0, 0.3333, 0.4715], ["Si", 0.1667, 0.6667, 0.4305], ["Si", 0.3333, 0.0, 0.4305], ["Si", 0.1667, 0.1667, 0.4305], ["Si", 0.3333, 0.5, 0.4305], ["Si", 0.5, 0.8333, 0.4305], ["Si", 0.5, 0.3333, 0.4305], ["Si", 0.6667, 0.6667, 0.4305], ["Si", 0.8333, 0.0, 0.4305], ["Si", 0.6667, 0.1667, 0.4305], ["Si", 0.8333, 0.5, 0.4305], ["Si", 0.0, 0.8333, 0.4305], ["Si", 0.0, 0.3333, 0.4305], ["C", 1.0, 0.5, 0.417], ["C", 0.1667, 0.8333, 0.417], ["C", 0.0, 0.0, 0.417], ["C", 0.1667, 0.3333, 0.417], ["C", 0.3333, 0.6667, 0.417], ["C", 0.3333, 0.1667, 0.417], ["C", 0.5, 0.5, 0.417], ["C", 0.6667, 0.8333, 0.417], ["C", 0.5, 1.0, 0.417], ["C", 0.6667, 0.3333, 0.417], ["C", 0.8333, 0.6667, 0.417], ["C", 0.8333, 0.1667, 0.417], ["Si", 1.0, 0.5, 0.3759], ["Si", 0.1667, 0.8333, 0.3759], ["Si", 0.0, 0.0, 0.3759], ["Si", 0.1667, 0.3333, 0.3759], ["Si", 0.3333, 0.6667, 0.3759], ["Si", 0.3333, 0.1667, 0.3759], ["Si", 0.5, 0.5, 0.3759], ["Si", 0.6667, 0.8333, 0.3759], ["Si", 0.5, 1.0, 0.3759], ["Si", 0.6667, 0.3333, 0.3759], ["Si", 0.8333, 0.6667, 0.3759], ["Si", 0.8333, 0.1667, 0.3759], ["C", 0.1667, 0.6667, 0.3623], ["C", 0.3333, 0.0, 0.3623], ["C", 0.1667, 0.1667, 0.3623], ["C", 0.3333, 0.5, 0.3623], ["C", 0.5, 0.8333, 0.3623], ["C", 0.5, 0.3333, 0.3623], ["C", 0.6667, 0.6667, 0.3623], ["C", 0.8333, 0.0, 0.3623], ["C", 0.6667, 0.1667, 0.3623], ["C", 0.8333, 0.5, 0.3623], ["C", 0.0, 0.8333, 0.3623], ["C", 0.0, 0.3333, 0.3623], ["H", 0.1667, 0.6667, 0.339], ["H", 0.3333, 0.0, 0.339], ["H", 0.1667, 0.1667, 0.339], ["H", 0.3333, 0.5, 0.339], ["H", 0.5, 0.8333, 0.339], ["H", 0.5, 0.3333, 0.339], ["H", 0.6667, 0.6667, 0.339], ["H", 0.8333, 0.0, 0.339], ["H", 0.6667, 0.1667, 0.339], ["H", 0.8333, 0.5, 0.339], ["H", 0.0, 0.8333, 0.339], ["H", 0.0, 0.3333, 0.339], ["Si", 0.0032, 0.5033, 0.9986], ["Si", 0.1669, 0.8316, 0.0012], ["Si", 0.9969, 0.9997, 1.0], ["Si", 0.1658, 0.3325, 0.9992], ["Si", 0.3326, 0.6666, 0.9995], ["Si", 0.3361, 0.1638, 0.998], ["Si", 0.4948, 0.4943, 0.9992], ["Si", 0.6649, 0.8334, 0.0013], ["Si", 0.5002, 0.9994, 0.0012], ["Si", 0.6673, 0.3338, 0.0009], ["Si", 0.8317, 0.6678, 0.999], ["Si", 0.8303, 0.168, 0.0022], ["C", 0.1676, 0.6659, 0.0138], ["C", 0.333, 0.9984, 0.0141], ["C", 0.1679, 0.1655, 0.0124], ["C", 0.3314, 0.5, 0.0131], ["C", 0.4986, 0.8318, 0.0135], ["C", 0.4994, 0.3319, 0.0135], ["C", 0.6639, 0.6647, 0.0128], ["C", 0.8308, 0.9993, 0.0144], ["C", 0.6649, 0.1666, 0.0149], ["C", 0.8352, 0.5022, 0.0122], ["C", 0.9989, 0.8332, 0.0131], ["C", 0.0002, 0.3355, 0.0136], ["Si", 0.167, 0.6659, 0.0546], ["Si", 0.3333, 0.0001, 0.0547], ["Si", 0.1674, 0.1664, 0.0539], ["Si", 0.3325, 0.4998, 0.0542], ["Si", 0.4993, 0.8327, 0.0548], ["Si", 0.4992, 0.3326, 0.0543], ["Si", 0.666, 0.6659, 0.0542], ["Si", 0.8329, 0.9996, 0.055], ["Si", 0.6661, 0.1666, 0.0552], ["Si", 0.8339, 0.5006, 0.054], ["Si", 0.9997, 0.8335, 0.0544], ["Si", 0.0005, 0.3344, 0.0544], ["C", 0.1667, 0.5, 0.0681], ["C", 0.3333, 0.8333, 0.0681], ["C", 0.1667, 1.0, 0.0681], ["C", 0.3333, 0.3333, 0.0681], ["C", 0.5, 0.6667, 0.0681], ["C", 0.5, 0.1667, 0.0681], ["C", 0.6667, 0.5, 0.0681], ["C", 0.8333, 0.8333, 0.0681], ["C", 0.6667, 1.0, 0.0681], ["C", 0.8333, 0.3333, 0.0681], ["C", 0.0, 0.6667, 0.0681], ["C", 0.0, 0.1667, 0.0681], ["Si", 0.1667, 0.5, 0.1092], ["Si", 0.3333, 0.8333, 0.1092], ["Si", 0.1667, 1.0, 0.1092], ["Si", 0.3333, 0.3333, 0.1092], ["Si", 0.5, 0.6667, 0.1092], ["Si", 0.5, 0.1667, 0.1092], ["Si", 0.6667, 0.5, 0.1092], ["Si", 0.8333, 0.8333, 0.1092], ["Si", 0.6667, 1.0, 0.1092], ["Si", 0.8333, 0.3333, 0.1092], ["Si", 0.0, 0.6667, 0.1092], ["Si", 0.0, 0.1667, 0.1092], ["C", 0.1667, 0.6667, 0.1229], ["C", 0.3333, 0.0, 0.1229], ["C", 0.1667, 0.1667, 0.1229], ["C", 0.3333, 0.5, 0.1229], ["C", 0.5, 0.8333, 0.1229], ["C", 0.5, 0.3333, 0.1229], ["C", 0.6667, 0.6667, 0.1229], ["C", 0.8333, 0.0, 0.1229], ["C", 0.6667, 0.1667, 0.1229], ["C", 0.8333, 0.5, 0.1229], ["C", 0.0, 0.8333, 0.1229], ["C", 0.0, 0.3333, 0.1229], ["Si", 0.1667, 0.6667, 0.1638], ["Si", 0.3333, 0.0, 0.1638], ["Si", 0.1667, 0.1667, 0.1638], ["Si", 0.3333, 0.5, 0.1638], ["Si", 0.5, 0.8333, 0.1638], ["Si", 0.5, 0.3333, 0.1638], ["Si", 0.6667, 0.6667, 0.1638], ["Si", 0.8333, 0.0, 0.1638], ["Si", 0.6667, 0.1667, 0.1638], ["Si", 0.8333, 0.5, 0.1638], ["Si", 0.0, 0.8333, 0.1638], ["Si", 0.0, 0.3333, 0.1638], ["C", 1.0, 0.5, 0.1774], ["C", 0.1667, 0.8333, 0.1774], ["C", 0.0, 0.0, 0.1774], ["C", 0.1667, 0.3333, 0.1774], ["C", 0.3333, 0.6667, 0.1774], ["C", 0.3333, 0.1667, 0.1774], ["C", 0.5, 0.5, 0.1774], ["C", 0.6667, 0.8333, 0.1774], ["C", 0.5, 1.0, 0.1774], ["C", 0.6667, 0.3333, 0.1774], ["C", 0.8333, 0.6667, 0.1774], ["C", 0.8333, 0.1667, 0.1774], ["Si", 1.0, 0.5, 0.2184], ["Si", 0.1667, 0.8333, 0.2184], ["Si", 0.0, 0.0, 0.2184], ["Si", 0.1667, 0.3333, 0.2184], ["Si", 0.3333, 0.6667, 0.2184], ["Si", 0.3333, 0.1667, 0.2184], ["Si", 0.5, 0.5, 0.2184], ["Si", 0.6667, 0.8333, 0.2184], ["Si", 0.5, 1.0, 0.2184], ["Si", 0.6667, 0.3333, 0.2184], ["Si", 0.8333, 0.6667, 0.2184], ["Si", 0.8333, 0.1667, 0.2184], ["C", 0.1667, 0.6667, 0.2321], ["C", 0.3333, 0.0, 0.2321], ["C", 0.1667, 0.1667, 0.2321], ["C", 0.3333, 0.5, 0.2321], ["C", 0.5, 0.8333, 0.2321], ["C", 0.5, 0.3333, 0.2321], ["C", 0.6667, 0.6667, 0.2321], ["C", 0.8333, 0.0, 0.2321], ["C", 0.6667, 0.1667, 0.2321], ["C", 0.8333, 0.5, 0.2321], ["C", 0.0, 0.8333, 0.2321], ["C", 0.0, 0.3333, 0.2321], ["H", 0.1667, 0.6667, 0.2553], ["H", 0.3333, 0.0, 0.2553], ["H", 0.1667, 0.1667, 0.2553], ["H", 0.3333, 0.5, 0.2553], ["H", 0.5, 0.8333, 0.2553], ["H", 0.5, 0.3333, 0.2553], ["H", 0.6667, 0.6667, 0.2553], ["H", 0.8333, 0.0, 0.2553], ["H", 0.6667, 0.1667, 0.2553], ["H", 0.8333, 0.5, 0.2553], ["H", 0.0, 0.8333, 0.2553], ["H", 0.0, 0.3333, 0.2553], ["O", 0.4027, 0.1802, 0.7903], ["O", 0.5479, 0.3851, 0.6761], ["O", 0.0421, 0.5633, 0.7323], ["Ge", 0.0957, 0.1959, 0.7104], ["Ge", 0.4644, 0.0985, 0.8823], ["Ge", 0.2563, 0.0138, 0.7807], ["N", 0.8549, 0.3654, 0.83], ["N", 0.0087, 0.2776, 0.7319], ["Ge", 0.6792, 0.6407, 0.7173], ["O", 0.9878, 0.4846, 0.6287], ["N", 0.935, 0.6504, 0.8061], ["O", 0.8314, 0.8654, 0.8228], ["Ge", 0.1984, 0.9478, 0.7136], ["Ge", 0.068, 0.8345, 0.819], ["N", 0.0017, 0.8927, 0.9139], ["N", 0.3338, 0.672, 0.96], ["O", 0.8309, 0.268, 0.7707], ["Ge", 0.7779, 0.1978, 0.8109], ["O", 0.7313, 0.0931, 0.8718], ["N", 0.349, 0.1473, 0.9605], ["O", 0.9165, 0.1581, 0.9154], ["O", 0.7834, 0.852, 0.8868], ["O", 0.5241, 0.5098, 0.6294], ["N", 0.5957, 0.1716, 0.9131], ["Ge", 0.2153, 0.4909, 0.6519], ["O", 0.757, 0.549, 0.8568], ["O", 0.6086, 0.6121, 0.8097], ["Ge", 0.6695, 0.4969, 0.6481], ["Ge", 0.654, 0.905, 0.8778], ["Ge", 0.9468, 0.6081, 0.7064], ["O", 0.6824, 0.3521, 0.63], ["O", 0.0064, 0.0098, 0.6292], ["O", 0.4082, 0.7613, 0.8007], ["Hf", 0.3307, 0.4548, 0.9331], ["N", 0.1567, 0.3261, 0.9617], ["O", 0.8337, 0.1702, 0.9668], ["Ge", 0.841, 0.1319, 0.7475], ["Ge", 0.8827, 0.3593, 0.6578], ["Ge", 0.0693, 0.4617, 0.8801], ["N", 0.2521, 0.8703, 0.8055], ["O", 0.6661, 0.3224, 0.9655], ["O", 0.8174, 0.6481, 0.6305], ["Ge", 0.4742, 0.2718, 0.8234], ["Hf", 0.1926, 0.9664, 0.9336], ["Ge", 0.212, 0.2658, 0.8664], ["N", 0.1999, 0.7856, 0.9133], ["N", 0.8744, 0.3846, 0.891], ["N", 0.2548, 0.9151, 0.7482], ["O", 0.3979, 0.5747, 0.673], ["O", 0.7102, 0.8009, 0.7314], ["N", 0.1173, 0.6113, 0.8546], ["O", 0.5925, 0.0724, 0.8114], ["O", 0.061, 0.7876, 0.6967], ["Ge", 0.5773, 0.7488, 0.6622], ["Hf", 0.8236, 0.8216, 0.9368], ["O", 0.6349, 0.3949, 0.8052], ["O", 0.3098, 0.0775, 0.9], ["Ge", 0.7531, 0.3819, 0.8612], ["N", 0.6665, 0.8596, 0.632], ["N", 0.3775, 0.9265, 0.8623], ["O", 0.1351, 0.3729, 0.8587], ["O", 0.6669, 0.8815, 0.7835], ["Hf", 0.2653, 0.7374, 0.7704], ["Ge", 0.1658, 0.6502, 0.9406], ["N", 0.8495, 0.1734, 0.6323], ["Ge", 0.5052, 0.78, 0.9398], ["Ge", 0.0118, 0.4185, 0.7562], ["Ge", 0.0151, 0.5362, 0.8194], ["Ge", 0.5936, 0.8488, 0.7482], ["O", 0.3315, 0.1549, 0.6301], ["O", 0.5002, 0.5047, 0.7248], ["O", 0.9105, 0.1477, 0.813], ["O", 0.5888, 0.8961, 0.6821], ["O", 0.066, 0.4293, 0.6756], ["Ge", 0.6364, 0.784, 0.816], ["Ge", 0.1895, 0.7888, 0.8738], ["O", 0.0203, 0.5229, 0.9629], ["O", 0.5109, 0.6442, 0.9193], ["O", 0.5853, 0.9133, 0.9129], ["O", 0.5107, 0.0043, 0.9653], ["O", 0.6777, 0.668, 0.6784], ["Ge", 0.9781, 0.9235, 0.8773], ["N", 0.9806, 0.0016, 0.9623], ["N", 0.1118, 0.5267, 0.7865], ["O", 0.1667, 0.8191, 0.9658], ["O", 0.3084, 0.6483, 0.6303], ["O", 0.0513, 0.0987, 0.8641], ["O", 0.7405, 0.2053, 0.6769], ["O", 0.917, 0.0316, 0.7605], ["O", 0.144, 0.0744, 0.7249], ["Ge", 0.7458, 0.5715, 0.8185], ["O", 0.4726, 0.4787, 0.9645], ["O", 0.829, 0.6841, 0.9634], ["N", 0.1679, 0.3268, 0.6315], ["O", 0.2924, 0.3235, 0.9005], ["O", 0.8069, 0.5978, 0.7284], ["Ge", 0.0088, 0.1585, 0.6455], ["O", 0.8506, 0.4966, 0.6767], ["Ge", 0.5235, 0.1683, 0.9489], ["Ge", 0.4293, 0.4361, 0.6905], ["Ge", 0.7785, 0.1981, 0.9045], ["O", 0.411, 0.7413, 0.7425], ["O", 0.6592, 0.8356, 0.9643], ["Ge", 0.6646, 0.04, 0.6541], ["O", 0.1713, 0.5134, 0.9137], ["O", 0.9731, 0.1076, 0.6819], ["O", 0.1904, 0.8527, 0.6309], ["O", 0.6638, 0.0298, 0.7363], ["O", 0.3239, 0.0227, 0.6847], ["O", 0.3303, 0.2909, 0.8377], ["N", 0.5584, 0.2454, 0.8565], ["Ge", 0.987, 0.1728, 0.9507], ["Ge", 0.9341, 0.0096, 0.7978], ["N", 0.5539, 0.8224, 0.8457], ["Ge", 0.443, 0.8985, 0.8273], ["Ge", 0.3378, 0.0085, 0.6472], ["N", 0.5031, 0.0164, 0.6334], ["N", 0.064, 0.8423, 0.8577], ["O", 0.2485, 0.314, 0.6905], ["N", 0.091, 0.991, 0.7985]]}, "definitions": "The barrier for holes is the channel's valence edge less the insulator's, and that for electrons is the insulator's conduction edge less the channel's. By our own rule, the glass's valence edge passes over one filled level for every 20 anions, which in oxides usually puts it 0.2 to 0.7 eV under the highest, and with nitrogen can put it further. Its conduction edge passes over up to as many empty levels that are spread over fewer than ten atoms.", "notes_on_the_results": {"known_limit": "Against 12 measured cases on GaN and SiC, ten of this method's conduction edges were within about 0.8 eV, as often high as low. MgO's was about 3 eV too low, and that of an oxide of Al and Ti 1.5 eV too high. So a change in the barrier for electrons between insulators was no better than predicting none. "}, "run_times": ["r²SCAN and HSE06 on the channel's crystal (8 atoms): 8 s on 16 vCPUs (Intel Xeon).", "melt, quench and vibrations of the glass with PET-MAD, 6 runs (115 atoms): 2,182 to 2,386 s each on 4 vCPUs (AMD EPYC).", "r²SCAN relaxation of the glass in the DFT code, 6 runs (115 atoms): 84 to 651 s each on 16 vCPUs (AMD EPYC, Intel Xeon).", "levels of the glass in the DFT code, once with HSE06 and twice with dielectric-dependent PBE0, 6 runs (115 atoms): 529 to 920 s each on 16 vCPUs (AMD EPYC, Intel Xeon).", "melt and quench of the insulator on the channel with PET-MAD, 10 runs (288 atoms): 850 to 1,805 s each on 16 vCPUs (AMD EPYC, Intel Xeon).", "r²SCAN relaxation of the stack in the DFT code, 10 runs (384 atoms): 177 to 505 s each on 16 vCPUs (AMD EPYC)."]}